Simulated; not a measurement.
{"formula": "C13H8CuN4O6", "space_group": "P-1", "property": "effective masses", "method": {"name": "r²SCAN+rVV10 without spin–orbit coupling or phonons, as the bare bands' conductivity masses, averaged over each edge's carriers at 300 K", "program": "The DFT code and BoltzTraP2 26.3.1"}, "notes": ["A carrier's mass is the harmonic mean over directions.", "The distance to the next band is the least at one k-point, among the states within 0.1 eV of the edge.", "A density-of-states mass is that of one band with both spins which would hold as many carriers.", "The moments are held in their order, which a real crystal may have lost at 300 K. Another order, even of nearly the same energy, can halve or double a heavy mass.", "Values are capped at 50 mₑ. A heavier mass is only rough, and the interpolation's noise can make it far too light.", "Coordinates of k are in the reciprocal axes of the conventional cell.", "The remaining notes are on the crystal's structure and ground state.", "r²SCAN binds monovalent Cu in oxides too weakly against divalent Cu and the metal, by about 0.1 eV for each Cu atom in our test against measurement. So it makes Cu₂O unstable against CuO and Cu, though the real one is stable.", "Without a U, the gap in r²SCAN+rVV10 of a compound with moments on an open d shell can be several times too narrow.", "r²SCAN+rVV10 can choose the wrong magnetic order, or give one to a crystal that really has none."], "caution": "Some of these results are doubtful; see the notes after them.", "values": {"electron_mass_mₑ": 25, "electron_masses_by_direction_mₑ": {"at 19° from b": 11, "at 2° from c": 34, "normal to the bc plane": "over 50"}, "electron_density_of_states_mass_mₑ": 13, "effective_density_of_conduction_states_at_300_K_per_cm3": 1.2e+21, "conduction_bottom_at": "Γ", "distance_to_the_next_conduction_band_of_its_spin_eV": 0.0, "distance_to_the_conduction_bottom_of_the_other_spin_eV": 0.11, "hole_mass_mₑ": 10, "hole_masses_by_direction_mₑ": {"at 20° from [011]": 6.4, "at 5° from [11−1]": 11, "at 20° from the normal to the bc plane": 20}, "hole_density_of_states_mass_mₑ": 10, "effective_density_of_valence_states_at_300_K_per_cm3": 8e+20, "valence_top_at": "zone-boundary point k = (0, 0.5, 0)", "distance_to_the_next_valence_band_of_its_spin_eV": 0.0, "distance_to_the_valence_top_of_the_other_spin_eV": 0.0}, "structure": {"cell": {"a": 6.55, "b": 9.272, "c": 11.727, "alpha": 106.52, "beta": 98.76, "gamma": 109.25}, "sites": [["Cu", "2i", 0.2079, 0.1637, 0.3693], ["C", "2i", 0.2283, 0.3955, 0.7284], ["C", "2i", 0.2292, 0.3217, 0.5998], ["C", "2i", 0.2438, 0.274, 0.1572], ["C", "2i", 0.238, 0.5643, 0.7407], ["C", "2i", 0.2444, 0.4362, 0.5386], ["C", "2i", 0.2613, 0.2511, 0.0372], ["C", "2i", 0.2632, 0.0241, 0.1378], ["C", "2i", 0.2695, 0.8668, 0.3851], ["C", "2i", 0.2683, 0.9095, 0.2008], ["C", "2i", 0.2696, 1.0002, 0.0158], ["C", "2i", 0.262, 0.5901, 0.6229], ["C", "2i", 0.2799, 0.7582, 0.1485], ["C", "2i", 0.287, 0.718, 0.3314], ["O", "2i", 0.1596, 0.9559, 0.7001], ["O", "2i", 0.2194, 0.3368, 0.8095], ["O", "2i", 0.2171, 0.1801, 0.5414], ["O", "2i", 0.2311, 0.6646, 0.8326], ["O", "2i", 0.2424, 0.3957, 0.425], ["O", "2i", 0.2941, 0.7194, 0.6032], ["N", "2i", 0.2461, 0.1612, 0.206], ["N", "2i", 0.2596, 0.9602, 0.319], ["N", "2i", 0.2698, 0.1132, 0.9665], ["N", "2i", 0.2889, 0.663, 0.2138], ["H", "2i", 0.2152, 0.0271, 0.7871], ["H", "2i", 0.2239, 0.8727, 0.6883], ["H", "2i", 0.2271, 0.3822, 0.2133], ["H", "2i", 0.2647, 0.343, -0.0033], ["H", "2i", 0.2595, 0.9097, 0.4795], ["H", "2i", 0.2706, 0.8873, 0.9558], ["H", "2i", 0.2802, 0.7124, 0.0522], ["H", "2i", 0.2955, 0.642, 0.3857]], "relaxed_in": "r²SCAN+rVV10", "starting_structure": "a measured one from the Crystallography Open Database"}, "ground_state": {"method": "r²SCAN+rVV10", "program": "dft", "energy_above_hull_meV_per_atom": 290, "magnetic_order": "ferromagnetic", "kind_of_order_is_decided_in_this_method": false}, "notes_on_the_results": {"notes": ["Electrons, whose edge lies at Γ: 11.0 mₑ at 19° from b, 33.8 at 2° from c and over 2000 normal to the bc plane, with a harmonic mean of 24.7. Their density-of-states mass, that of one band with both spins which would hold as many carriers as all their valleys do, is 13.3 mₑ. At the edge's own wavevector, the next band of its spin lies 0.01 eV higher. Among the states within 0.1 eV of the edge, that vertical distance falls to zero. The other spin's edge lies about 0.11 eV higher.", "HSE06 puts the conduction bottom at zone-boundary point k = (−0.5, 0.5, 0.5), so the electrons' masses may differ from these.", "HSE06 puts the valence top at zone-boundary point k = (0, 0.5, −0.5), so the holes' masses may differ from these.", "The remaining notes are on the crystal's structure and ground state.", "Its volume ends 5% smaller than in the measured structure from which it began. The calculation leaves out thermal and zero-point expansion.", "The magnetic order is undecided, since the lowest states are too close to rank with confidence."], "on_the_method": {"known_error": "We have no test on magnets or on crystals of molecules or on bands as narrow as its electrons' and holes', whose masses depend strongly on the functional, and whose real carriers often hop as small polarons."}}, "run_times": {"this_property": ["r²SCAN+rVV10 single point with band energies, 5 runs (64 atoms, 72 k-points, spin-polarised): from 99 s (bands at 1 k-point) to 5.2 min (bands at 320 k-points) on 16 vCPUs (Intel Xeon), summing to 17 min.", "BoltzTraP2, band interpolation and Boltzmann transport (64 atoms, 14 bands, 328 irreducible k-points): 5 s on 4 vCPUs (AMD EPYC).", "Together these used 4.6 vCPU-hours."]}}